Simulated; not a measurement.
{"formula": "KLi2LaSb2", "space_group": "P-3m1", "property": "spin–orbit splittings at the band edges", "method": {"name": "r²SCAN with spin–orbit coupling", "program": "dft", "known_error": "In our tests on 11 semiconductors with no atom heavier than tellurium, r²SCAN's split-off energies were typically 5% under the measured ones (in Carrier and Wei, arXiv:cond-mat/0403409), while its gaps are usually too narrow, and its spin splittings have had only one test against measurement (Sakano et al., arXiv:1205.3005)."}, "notes": ["The bands, and so the gap, were made self-consistent with spin–orbit coupling, with no atom moved.", "The crystal has an inversion, which with time reversal keeps every level twofold, so no band's spins are split.", "The remaining notes are on the crystal's structure and ground state.", "Without spin–orbit coupling, a narrow gap in r²SCAN+rVV10 of a compound of Sb, Te, Hg or Tl can be too wide as well as too narrow.", "With spin–orbit coupling a gap in r²SCAN+rVV10 is usually too narrow, so it needn't be nearer the real one than the gap without."], "structure": {"cell": {"a": 4.75, "c": 8.808}, "sites": [["K", "1a", 0, 0, 0], ["Li", "2d", "1/3", "2/3", 0.2519], ["La", "1b", 0, 0, 0.5], ["Sb", "2d", "1/3", "2/3", 0.7145]], "relaxed_in": "r²SCAN+rVV10", "starting_structure": "a calculated one from the Alexandria database"}, "values": {"r²SCAN_gap_without_the_coupling_eV": 1.0, "r²SCAN_gap_with_the_coupling_eV": 0.82, "valence_top_at": "Γ", "conduction_bottom_at": "L", "valence_split_off_energy_eV": 0.56, "valence_spin_splitting_meV": 0, "valence_spin_splitting_coefficient_α_eV_Å": 0, "conduction_spin_splitting_meV": 0, "conduction_spin_splitting_coefficient_α_eV_Å": 0}, "ground_state": {"method": "r²SCAN+rVV10", "program": "dft", "energy_above_hull_meV_per_atom": 0, "magnetic_order": "none"}, "notes_on_the_results": {"notes": ["Without the coupling, the valence edge at Γ has three levels within 97 meV. With it, the second pair of levels there lies 75 meV lower than the first, and the third 602 meV lower. That fits one threefold level which the crystal field has split, with a split-off energy of 559 meV, though the levels' orbitals weren't examined.", "Without the coupling, the conduction edge isn't a threefold level that lies clear of the other bands, so it gets no split-off energy."]}, "run_times": {"this_property": ["r²SCAN single point, 2 runs (6 atoms): 8 s (75 k-points) and 10 s (243 k-points) on 4 vCPUs (Intel Xeon).", "r²SCAN single point with band energies, 4 runs (6 atoms, 75 k-points): from 7 s (bands at 24 k-points) to 17 s (bands at 69 k-points) on 4 vCPUs (Intel Xeon), summing to 48 s.", "r²SCAN+SOC single point with band energies (6 atoms, 75 k-points, with a search for the band edges over many further k-points): 5 s on 16 vCPUs (AMD EPYC).", "Together these used 5.7 vCPU-minutes."]}}